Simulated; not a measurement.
{"material": "amorphous Si₆₁N₂₃C₁₁O₅ at 2.734 g/cm³", "family": "covalent amorphous films", "design": {"base": "Si", "second": "C", "second_percent": 11, "third": "O", "third_percent": 5, "fourth": "N", "fourth_percent": 23, "packing": 104}, "nominal_atomic_percent": {"C": 11.0, "N": 23.0, "O": 5.0, "Si": 61.0}, "method": "One cell of this glass, which learned potentials quenched from the melt and DFT then relaxed. One cell's values scatter about the glass's. Springs hindered gas molecules from forming while it was hot, and O from bonding to C or H. The density is an input. So fast a quench leaves far more dangling bonds than a real film has, and the composition may really crystallise or unmix. VASP then calculated the cells in r²SCAN+rVV10 at one k-point, without spin. A cell counts as relaxed if no force is over 0.15 eV/Å. A learned potential proposes how the ions follow a strain or a field, and directions in which it slides are pinned. That can leave one cell's modulus a fifth too high. The moduli are Voigt's averages, an upper bound. Neighbours are counted within 0.4 Å of the sum of their covalent radii but not across four-membered rings, and their means are over the atoms other than hydrogen. The mean bond length averages each kind of bond's median, and leaves out bonds to hydrogen. The formation energy is from the elements' crystals and molecules, whose runs had their own cutoff and k-meshes, with no correction. The electrons' responses are plain r²SCAN's. The spectrum is of independent electrons on a finer mesh, with the empty bands raised by HSE06's shift. The index is at 633 nm, from ε∞ in a finite field, with that spectrum's dispersion. A defect's absorption can pull a cell's index below √ε∞.", "check_against_measurements": {"summary": "Against measurements on deposited films, at their measured densities, this method's mean error, and its root-mean-square error in a change, were: Young's modulus 15% high and 31% (9 cases, and 4 with no value); index 31% high and 76% (10 cases, and 7 with no value); dielectric constant κ 4% low and 23% (13 cases, and 1 with no value). Over amorphous materials of all sorts, they were 1% high and 2% for 50 bond lengths, and 1% high and 13% for 53 coordination numbers. The index did no better than predicting no change. No formation energy or thermal conductivity was compared.", "properties": {"Young's modulus": {"bar": "missed, with an error in a change of 31%, against a bar of 22% and 143% for predicting no change", "least_change_taken_as_resolved": "37%"}, "dielectric constant κ": {"bar": "missed, with an error in a change of 23%, against a bar of 15% and 40% for predicting no change", "least_change_taken_as_resolved": "27%"}, "mean bond length": {"bar": "missed, with an error in a change of 2.7% among films, against a bar of 2% and 22% for predicting no change", "least_change_taken_as_resolved": "4%"}, "mean coordination number": {"bar": "missed, with an error in a change of 13% (15% among films), against a bar of 10% and 69% for predicting no change", "least_change_taken_as_resolved": "17%"}}, "failed": {"refractive index": "an error in a change of 76%, against a bar of 3.5% and 18% for predicting no change"}}, "atoms_in_the_cell": {"C": 11, "N": 24, "O": 5, "Si": 62}, "density_g_per_cm3": 2.734, "youngs_modulus_gpa": 196.389, "mean_coordination": 3.686, "mean_bond_length_angstrom": 1.991, "formation_energy_ev_per_atom": -0.466, "pressure_gpa": -1.025, "bulk_modulus_gpa": 121.394, "shear_modulus_gpa": 79.809, "failures": [], "structure_from_the_learned_potential": {"cubic_cell_side_angstrom": 11.162, "positions_angstrom": {"C": [[1.915, 3.214, 4.638], [2.651, 8.734, 1.831], [3.445, 6.928, 10.573], [1.107, 11.161, 4.892], [8.987, 2.55, 8.447], [4.234, 2.694, 7.586], [7.371, 9.658, 5.586], [6.106, 7.547, 1.339], [6.315, 3.407, 9.651], [10.555, 9.478, 2.704], [4.964, 9.585, 3.716]], "N": [[5.217, 3.091, 4.862], [3.813, 1.425, 3.242], [4.56, 5.541, 6.126], [7.832, 5.509, 11.097], [4.447, 10.721, 7.997], [0.057, 0.565, 8.343], [0.588, 7.595, 0.589], [8.461, 7.421, 4.083], [7.572, 5.243, 2.537], [10.64, 2.087, 5.953], [2.172, 5.749, 1.741], [0.65, 10.282, 0.451], [5.275, 10.409, 1.164], [9.281, 0.268, 4.216], [3.703, 8.045, 7.855], [8.218, 2.854, 4.834], [10.266, 9.024, 5.524], [9.018, 7.444, 1.377], [3.883, 6.987, 3.775], [0.184, 3.99, 9.208], [6.535, 0.791, 3.854], [6.645, 1.082, 7.459], [10.606, 2.415, 3.146], [6.801, 3.909, 6.902]], "O": [[4.515, 0.541, 5.639], [11.142, 4.922, 4.005], [9.069, 0.108, 7.057], [7.649, 9.615, 2.735], [3.84, 4.346, 3.061]], "Si": [[7.013, 2.497, 0.009], [9.654, 1.945, 4.518], [0.482, 8.616, 6.549], [4.945, 0.993, 7.176], [0.814, 8.997, 1.576], [1.531, 4.15, 1.161], [7.555, 10.714, 7.16], [2.242, 7.148, 0.791], [9.192, 5.962, 7.019], [10.69, 10.341, 4.402], [0.235, 1.617, 1.788], [1.362, 1.285, 9.317], [5.3, 10.058, 9.409], [0.117, 9.962, 8.534], [8.739, 8.218, 5.632], [3.523, 8.516, 9.567], [8.023, 4.397, 5.711], [2.833, 5.736, 3.328], [1.196, 1.701, 5.625], [5.654, 8.883, 5.37], [7.396, 5.973, 4.085], [9.045, 8.384, 2.753], [9.415, 9.034, 9.721], [8.624, 10.889, 10.937], [3.963, 9.464, 6.847], [6.812, 3.71, 2.053], [1.484, 4.633, 8.278], [5.236, 6.619, 4.846], [6.556, 5.319, 9.963], [5.034, 6.446, 0.331], [9.482, 5.045, 10.827], [1.813, 10.284, 10.265], [0.637, 3.608, 3.255], [4.57, 6.515, 7.614], [1.344, 5.108, 4.99], [4.452, 3.341, 9.412], [0.164, 2.934, 10.721], [2.142, 9.699, 5.363], [3.37, 2.794, 0.329], [7.583, 6.487, 1.315], [7.725, 10.744, 4.117], [6.94, 6.7, 8.074], [2.688, 1.114, 1.902], [4.68, 4.346, 1.459], [3.355, 8.642, 3.564], [4.881, 0.284, 4.037], [3.671, 2.939, 4.047], [7.184, 2.677, 8.084], [5.16, 3.899, 6.385], [3.486, 10.281, 1.001], [9.703, 4.28, 8.709], [7.307, 8.917, 8.725], [0.447, 6.23, 6.862], [6.702, 2.509, 4.027], [6.258, 0.164, 11.155], [2.348, 2.513, 7.556], [9.134, 1.97, 10.275], [5.982, 9.153, 2.152], [10.368, 10.838, 1.304], [10.013, 1.381, 7.423], [3.401, 5.458, 9.318], [10.159, 7.247, 0.034]]}}, "structure_relaxed_by_dft": {"cubic_cell_side_angstrom": 11.162, "positions_angstrom": {"C": [[1.905, 3.233, 4.645], [2.638, 8.733, 1.837], [3.429, 6.904, 10.578], [1.14, 0.01, 4.873], [8.979, 2.519, 8.463], [4.238, 2.695, 7.594], [7.398, 9.659, 5.572], [6.107, 7.543, 1.321], [6.31, 3.382, 9.675], [10.548, 9.511, 2.685], [4.971, 9.595, 3.702]], "N": [[5.208, 3.097, 4.858], [3.81, 1.431, 3.232], [4.579, 5.552, 6.112], [7.83, 5.519, 11.09], [4.445, 10.719, 8.009], [0.09, 0.551, 8.309], [0.581, 7.601, 0.582], [8.493, 7.431, 4.074], [7.619, 5.243, 2.529], [10.637, 2.077, 5.965], [2.137, 5.762, 1.781], [0.62, 10.283, 0.418], [5.221, 10.362, 1.112], [9.284, 0.277, 4.212], [3.736, 8.043, 7.847], [8.214, 2.864, 4.853], [10.336, 9.042, 5.492], [9.023, 7.459, 1.362], [3.904, 6.977, 3.751], [0.187, 3.923, 9.227], [6.531, 0.801, 3.847], [6.652, 1.049, 7.464], [10.593, 2.426, 3.16], [6.798, 3.885, 6.917]], "O": [[4.519, 0.547, 5.642], [11.095, 4.952, 4.108], [9.091, 0.064, 7.099], [7.641, 9.624, 2.719], [3.822, 4.342, 3.056]], "Si": [[7.033, 2.5, 0.045], [9.646, 1.945, 4.538], [0.538, 8.612, 6.535], [4.953, 0.988, 7.184], [0.802, 9.013, 1.572], [1.342, 4.233, 1.166], [7.565, 10.677, 7.16], [2.227, 7.15, 0.806], [9.177, 6.035, 7.014], [10.721, 10.37, 4.378], [0.277, 1.638, 1.823], [1.391, 1.259, 9.292], [5.334, 10.033, 9.4], [0.12, 9.965, 8.47], [8.811, 8.23, 5.64], [3.565, 8.482, 9.561], [8.036, 4.394, 5.761], [2.817, 5.739, 3.355], [1.19, 1.697, 5.613], [5.683, 8.884, 5.35], [7.453, 5.971, 4.088], [9.051, 8.402, 2.739], [9.436, 9.072, 9.727], [8.588, 10.87, 10.965], [3.984, 9.472, 6.842], [6.805, 3.742, 2.065], [1.47, 4.621, 8.304], [5.267, 6.61, 4.805], [6.52, 5.296, 9.969], [5.022, 6.413, 0.358], [9.458, 5.137, 10.715], [1.845, 10.314, 10.306], [0.56, 3.671, 3.285], [4.594, 6.504, 7.609], [1.354, 5.101, 5.039], [4.443, 3.311, 9.433], [0.174, 2.802, 10.708], [2.177, 9.712, 5.352], [3.243, 2.856, 0.322], [7.588, 6.505, 1.31], [7.726, 10.755, 4.111], [6.954, 6.644, 8.066], [2.685, 1.136, 1.889], [4.654, 4.341, 1.456], [3.362, 8.638, 3.568], [4.875, 0.287, 4.036], [3.658, 2.938, 4.055], [7.179, 2.646, 8.095], [5.161, 3.896, 6.385], [3.443, 10.265, 1.009], [9.713, 4.223, 8.682], [7.316, 8.886, 8.726], [0.453, 6.248, 6.9], [6.695, 2.522, 4.033], [6.231, 0.161, 11.154], [2.352, 2.522, 7.533], [9.141, 1.926, 10.295], [5.965, 9.134, 2.139], [10.367, 10.88, 1.297], [10.015, 1.365, 7.43], [3.403, 5.442, 9.31], [10.151, 7.316, 0.017]]}}, "run_times": ["melt and quenches on learned NEPs in LAMMPS, and an anneal on PET-MAD-S 1.6, 6 runs (98 to 102 atoms): 3,389 to 4,052 s each on 4 vCPUs (AMD EPYC, Intel Xeon).", "r²SCAN+rVV10 relaxation in VASP, 6 runs (98 to 102 atoms): 332 to 1,114 s each on 16 vCPUs (AMD EPYC, Intel Xeon).", "r²SCAN response to a field in VASP, with no result: 4,685 s on 16 vCPUs (AMD EPYC).", "r²SCAN+rVV10 elastic constants in VASP, 6 runs (98 to 102 atoms): 531 to 1,127 s each on 16 vCPUs (AMD EPYC, Intel Xeon).", "HSE06 levels in VASP, 4 runs (98 to 102 atoms): 62 to 139 s each on 16 vCPUs (AMD EPYC, Intel Xeon).", "r²SCAN optical spectrum in VASP, 4 runs (98 to 102 atoms): 384 to 636 s each on 16 vCPUs (AMD EPYC).", "r²SCAN response to a field in VASP, 3 runs (98 to 102 atoms): 1,569 to 2,045 s each on 16 vCPUs (AMD EPYC, Intel Xeon).", "r²SCAN+rVV10 force constants in VASP, 3 runs (98 to 102 atoms): 372 to 532 s each on 16 vCPUs (AMD EPYC, Intel Xeon)."]}